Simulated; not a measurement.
{"formula": "Sr2YbMoO6", "space_group": "P2_1/c", "property": "band gap", "method": {"name": "HSE06, without phonons or spin–orbit coupling", "program": "dft", "known_error": "In our one test on a magnet of a 4d or 5d metal HSE06's gap was about 2 eV wider than the measured one, and in 44 magnetic insulators of 3d metals it missed by 0.7 eV on average."}, "notes": ["The least direct gap is taken within one spin.", "HSE06's band edges were sought on its k-mesh, at points where the ground state's bands lie at or near their edges, and where its own levels pointed to a narrower gap. So a place that symmetry doesn't fix is usually taken from those bands, and is only rough.", "HSE06 with spin–orbit coupling isn't set up here for magnets.", "Spin–orbit coupling, which is left out, splits a partly filled f shell, and may change this gap markedly.", "An atomic sphere holds only a third to three quarters of a 4d or 5d ion's spin.", "Coordinates of k are in the reciprocal axes of the conventional cell.", "The remaining notes are on the crystal's structure and ground state.", "r²SCAN binds trivalent Yb too weakly, by about 0.6 eV for each Yb atom beyond its usual error, and divalent YbCl₂ by 0.4, in our tests against measurement. It also puts Yb's filled 4f levels too high, which narrows the gap of a compound of divalent Yb or closes it.", "r²SCAN+U can choose the wrong magnetic order, or give one to a crystal that really has none."], "caution": "Some of these results are doubtful; see the notes after them.", "structure": {"cell": {"a": 5.761, "b": 5.788, "c": 9.974, "beta": 124.74}, "sites": [["Sr", "4e", 0.2569, 0.0343, 0.752], ["Yb", "2a", 0, 0, 0], ["Mo", "2d", 0.5, 0, 0.5], ["O", "4e", 0.1894, 0.0174, 0.2632], ["O", "4e", 0.2681, 0.694, 0.0354], ["O", "4e", 0.3421, 0.2229, 0.0401]], "relaxed_in": "r²SCAN+U (U = 2.7 eV on Mo)", "starting_structure": "a calculated one from the Open Quantum Materials Database"}, "values": {"band_gap_eV": 1.23, "gap_type": "indirect", "valence_top_at": "zone-boundary point k = (0.5, 0, 0)", "conduction_bottom_at": "Γ", "least_direct_gap_eV": 1.32, "least_direct_gap_at": "near k = (0.01, 0, −0.39)", "band_gap_with_spin_orbit_eV": null, "sizes_of_the_largest_moments_within_atomic_spheres_μB": {"Yb": 0.97, "Mo": 0.51}}, "ground_state": {"method": "r²SCAN+U", "program": "dft", "energy_above_hull_meV_per_atom": 0, "band_gap_eV": 0.24, "magnetic_order": "ferrimagnetic"}, "notes_on_the_results": {"notes": ["Both edges belong to the spin of the negative moments.", "HSE06 can hold up moments and open a false gap in a compound of a 4d or 5d metal that is really a metal, as many ruthenates and molybdates are.", "The remaining notes are on the crystal's structure and ground state.", "A further run with spin–orbit coupling ended with markedly other moments than the ground state's, which may or may not be the coupling's doing."]}, "run_times": {"this_property": ["HSE06 single point with band energies, 5 runs (20 atoms, 30 k-points, spin-polarised): from 20 min to 44 min (both of those: bands at 10 k-points) on 16 vCPUs (AMD EPYC), summing to 2.2 h."]}}